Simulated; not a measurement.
{"molecule": "AsH3", "what": "The cross section and rate for the ionisation of arsine by electrons, with its polarisability, in the gas", "formula": "H3As", "about": "Each species is calculated as one molecule in vacuum, in its lowest form found. Molecules are chosen to fill series, and some have never been made.", "series": ["The ions of MH3, in the gas", "The ions of AsH2X, in the gas", "The ions of AsX3, in the gas", "The ions of AsHₙ, in the gas", "The ions of AsH₃₋ₙMeₙ, in the gas", "The ions of AsH₃₋ₙEtₙ, in the gas", "The ions of AsH₃₋ₙ(iPr)ₙ, in the gas", "The ions of AsH₃₋ₙ(CF3)ₙ, in the gas", "The ions of AsH₃₋ₙ(vinyl)ₙ, in the gas", "The ions of AsH₃₋ₙ(SiH3)ₙ, in the gas", "The ions of AsH₃₋ₙFₙ, in the gas", "The ions of AsH₃₋ₙClₙ, in the gas", "The ions of AsH₃₋ₙBrₙ, in the gas", "The ions of AsH₃₋ₙIₙ, in the gas", "The ions of AsH₃₋ₙ(NCO)ₙ, in the gas", "The ions of AsH₃₋ₙ(NH2)ₙ, in the gas", "The ions of AsH₃₋ₙ(NHMe)ₙ, in the gas", "The ions of AsH₃₋ₙ(NMe2)ₙ, in the gas", "The ions of AsH₃₋ₙ(NEtMe)ₙ, in the gas", "The ions of AsH₃₋ₙ(NEt2)ₙ, in the gas", "The ions of AsH₃₋ₙ(OH)ₙ, in the gas", "The ions of AsH₃₋ₙ(OMe)ₙ, in the gas", "The ions of AsH₃₋ₙ(OEt)ₙ, in the gas", "The ions of AsH₃₋ₙ(OiPr)ₙ, in the gas", "The ions of AsH₃₋ₙ(SH)ₙ, in the gas", "The ions of AsH₃₋ₙ(SMe)ₙ, in the gas"], "method": {"structure": "The lowest form found of the neutral, a singlet, from starts that the learned potential OrbMol-v2 proposed. It was relaxed in ωB97X-D3(BJ), in PySCF.", "cross_section": "The binary-encounter-Bethe (BEB) model of Kim and Rudd (Phys. Rev. A 50, 3954), a formula with no fitted constant, on the binding and kinetic energies of Hartree–Fock orbitals from PySCF 2.15.1. Those are in def2-TZVP. The level with the largest share (96%) of the orbital that ωB97X-D3(BJ)'s ion lacks is moved to ωB97M-V's vertical ionisation energy, as is any that lies above that, and the others keep Hartree–Fock's energies, which are often too deep. The rates depend strongly on those levels, so they're rougher than the peak. It's the total over all the ions that a collision gives, but leaves out excitation followed by autoionisation. Orbitals of like energies are listed together. Atoms beyond Ne have that basis uncontracted, and SBKJC core potentials, after Huo and Kim (Chem. Phys. Lett. 319, 576). Ionisation from those cores is left out.", "on_G₀W₀'s_levels": "The same sum, on ωB97X-D3(BJ)'s orbitals in that basis, with their binding energies from PySCF's G₀W₀ (density-fitted, by analytic continuation), and with no level moved. Each estimates a band of the photoelectron spectrum, without spin–orbit coupling, though beyond about 20 eV a real band often breaks up into satellites. Levels that DFT puts deeper than 40 eV only keep DFT's energies, and are marked so. A level's make-up is Löwdin's, in the free atoms' orbitals.", "dipole_and_polarisability": "ωB97M-V without its VV10 term, in PySCF, with all electrons in x2c-TZVPPall and diffuse functions. The polarisability is the electronic part alone, from the dipole in small static fields."}, "checks_against_measurements": ["On 13 measured peak cross sections of main-group molecules (etchants, CO2 and halides of Si, Ga, Ge and Sn), BEB on Hartree–Fock's levels is off by a mean of 1.54 Å² (20.6%), and it misses the limits that were set beforehand (20% in values, 50% in their differences, and 85% of those with the right sign). Its mean signed error is -9.8%, and its largest is 3.71 Å². Its differences between related molecules are 38% off, and 10 of the 11 that are clearly not zero have the right sign. On those 13, BEB on G₀W₀'s levels is off by 22.7%, and misses the limits too. On 7 more (alcohols, oxides of nitrogen and C2H2), which are too few to judge, the two are off by 12.5% and 20.6%, or 16.1% and 19.5% with a rough value for SiMe4.", "The rates, and the cross sections away from the peak, aren't checked.", "On 240 measured photoelectron bands up to 20 eV, of 50 small closed-shell molecules with no metal (matched in order), G₀W₀ is off by a mean of 0.24 eV (1.6%) and at most 1.0 eV, which passes the limit of 3% that was set beforehand. On 58 measured first bands of closed shells, many with heavy atoms, G₀W₀ is off by a mean of 0.15 eV (1.3%) and at most 0.5 eV, which passes the limit of 3% that was set beforehand. Radicals' aren't checked.", "On 16 measured polarisabilities (of hydrides, halides, three metallocenes and OsO4), ωB97M-V is off by a mean of 0.31 Å³ (3.6%), which passes the limit of 6% that was set beforehand, as do its trends. It had no case like this one, so this counts as unchecked."], "vertical_ionisation_energy_eV": {"ωB97M-V": 10.41, "PBE0-D3(BJ)": 10.4, "r²SCAN-D4": 10.43, "B2GP-PLYP-D3(BJ)": 10.38, "CCSD(T)": 10.41}, "Hartree–Fock_orbitals_[binding_eV,kinetic_eV,electrons]": [[10.3, 13.1, 2, "moved to the ionisation energy"], [13.5, 14.7, 4], [22.9, 9.7, 2]], "BEB_cross_section_Å²": {"12 eV": 0.297, "15 eV": 1.1, "20 eV": 2.54, "30 eV": 4.22, "50 eV": 5.22, "70 eV": 5.19, "100 eV": 4.78, "200 eV": 3.49, "500 eV": 1.91, "1000 eV": 1.13}, "its_peak": {"eV": 58, "Å²": 5.26}, "BEB_rate_coefficient_for_Maxwellian_electrons_m³_per_s": {"kT = 2 eV": {"value": 1.7e-16, "with_the_methods'_highest_and_lowest_ionisation_energies": [1.6e-16, 1.7e-16]}, "kT = 3 eV": {"value": 1.4e-15, "with_the_methods'_highest_and_lowest_ionisation_energies": [1.4e-15, 1.4e-15]}, "kT = 5 eV": {"value": 8.8e-15, "with_the_methods'_highest_and_lowest_ionisation_energies": [8.8e-15, 8.9e-15]}, "kT = 10 eV": {"value": 4.3e-14, "with_the_methods'_highest_and_lowest_ionisation_energies": [4.3e-14, 4.3e-14]}}, "on_G₀W₀'s_levels": {"G₀W₀_levels_[binding_eV,kinetic_eV,electrons,make-up]": [[10.4, 13.3, 2, "71% As 4p"], [13.1, 14.8, 4, "53% H 1s, 45% As 4p"], [20.7, 9.9, 2, "62% As 4s, 36% H 1s"]], "BEB_cross_section_Å²": {"12 eV": 0.291, "15 eV": 1.16, "20 eV": 2.63, "30 eV": 4.43, "50 eV": 5.44, "70 eV": 5.4, "100 eV": 4.96, "200 eV": 3.61, "500 eV": 1.98, "1000 eV": 1.16}, "its_peak": {"eV": 57, "Å²": 5.48}, "BEB_rate_coefficient_for_Maxwellian_electrons_m³_per_s": {"kT = 2 eV": 1.7e-16, "kT = 3 eV": 1.4e-15, "kT = 5 eV": 9.2e-15, "kT = 10 eV": 4.5e-14}, "agreement": "Its first level, at 10.42 eV, is within 1% of ωB97M-V's vertical ionisation energy. Its peak is 4% above that on Hartree–Fock's levels, and its rate at kT = 3 eV is 4% above theirs."}, "in_ωB97M-V": {"dipole_moment_D": 0.17, "mean_polarisability_Å³": 5.28}, "atoms_in_ωB97X-D3(BJ)_Å": "As 0.000 0.000 0.000; H -1.060 0.092 -1.080; H -0.702 1.019 0.876; H 0.865 1.056 -0.661", "run_times": ["ωB97X-D3(BJ) relaxations of a neutral species, with its vibrations, and its single points in four functionals and with spin–orbit coupling, and its ions at that structure, its Hartree–Fock orbitals and its dipole in small fields, in PySCF (4 atoms): 45 s on 4 vCPUs (AMD EPYC).", "ωB97X-D3(BJ) single points of a neutral and its cation, with the neutral's Hartree–Fock orbitals and G0W0 levels, in PySCF (4 atoms): 13 s on 4 vCPUs (AMD EPYC)."]}